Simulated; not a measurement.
{"formula": "CsKPdF6", "space_group": "P3m1", "property": "electric field gradients and quadrupole couplings", "method": {"name": "r²SCAN", "program": "dft", "known_error": "In our tests on 74 crystals, 83 quadrupole couplings of various elements lay typically 10% from the measured ones, and within 25% four times in five, though small ones can be far off."}, "notes": ["The gradients are for atoms at rest. Vzz is the tensor's principal value of largest size. A coupling is the size of eQVzz/h, for the isotope's tabulated quadrupole moment Q (Stone, IAEA, INDC(NDS)-0833, 2021). A site's number counts its element's sites in the structure's order.", "The remaining notes are on the crystal's structure and ground state.", "In our tests on compounds of Rh, Ir, Pd, Pt or Au with oxygen or a halogen, the gap in r²SCAN was typically 30 to 50% narrower than HSE06's, which may itself be too wide."], "structure": {"cell": {"a": 5.977, "c": 5.056}, "sites": [["Cs", "1a", 0, 0, 0], ["K", "1b", "1/3", "2/3", 0.4691], ["Pd", "1c", "2/3", "1/3", 0.6808], ["F", "3d", 0.511, 0.489, 0.8887], ["F", "3d", 0.8205, 0.1795, 0.4696]], "relaxed_in": "r²SCAN", "starting_structure": "a calculated one from the Alexandria database"}, "values": {"sites": {"Cs": {"Vzz_1e21_V_per_m2": 3.78, "asymmetry": 0.0, "isotope": "133Cs", "quadrupole_coupling_size_MHz": 0.313, "highest_NQR_line_MHz": 0.067}, "K": {"Vzz_1e21_V_per_m2": 0.38, "asymmetry": 0.0, "Vzz_axis": "along c", "isotope": "39K", "quadrupole_coupling_size_MHz": 0.558, "highest_NQR_line_MHz": 0.279}, "Pd": {"Vzz_1e21_V_per_m2": null}, "F1": {"Vzz_1e21_V_per_m2": 21.6, "asymmetry": 0.01}, "F2": {"Vzz_1e21_V_per_m2": 21.5, "asymmetry": 0.09}}}, "ground_state": {"method": "r²SCAN", "program": "dft", "energy_above_hull_meV_per_atom": 21, "magnetic_order": "none"}, "notes_on_the_results": {"notes": ["In 10²¹ V/m², Vzz comes out as −1.43 (asymmetry 0.00) at Pd. That isn't given as a value, since it's what is left of large parts that cancel, on which our codes have disagreed."]}, "run_times": {"this_property": ["r²SCAN single point with electric field gradients (9 atoms, 384 k-points): 10 s on 4 vCPUs (AMD EPYC)."]}}